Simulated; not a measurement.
{"formula": "MgZn2O3", "space_group": "Imm2", "property": "Seebeck coefficient against doping and temperature", "of": {"carriers": "holes"}, "method": {"name": "Boltzmann equation at a constant relaxation time, on r²SCAN's bands with spin–orbit coupling", "program": "The DFT code and BoltzTraP2 26.3.1"}, "notes": ["BoltzTraP2 interpolated the bands from 327 k-points that symmetry leaves distinct, and misses further points near the edges by about 1 meV.", "Each mass is that of one parabolic band with as many holes and the same conductivity or Seebeck coefficient.", "The values without an axis are for grains of all orientations side by side.", "While one sign of carrier conducts, the coefficient depends on how the relaxation time changes with energy, and not on its length. The second set of values has scattering in proportion to the density of states, which in doped crystals missed measurements by more, nearly always falling short, and sometimes had the wrong sign.", "Doping only moves the Fermi level in the static crystal's bands, which is crude at 10²¹ per cm³. Phonon drag and polarons are left out, and whether the crystal can be so doped or so heated isn't calculated.", "The remaining notes are on the crystal's structure and ground state.", "The gap of an oxide of Zn, Cd, In or tetravalent Sn in r²SCAN is often half the real one."], "caution": "Some of these results are doubtful; see the notes after them.", "structure": {"cell": {"a": 3.231, "b": 9.662, "c": 4.536}, "sites": [["Mg", "2a", 0, 0, 0], ["Zn", "4d", 0, 0.3333, 0.9961], ["O", "2b", 0, 0.5, 0.7443], ["O", "4d", 0, 0.1656, 0.7481]], "relaxed_in": "r²SCAN", "starting_structure": "a calculated one from the Alexandria database"}, "values": {"net_doping_per_cm3": [1e+18, 1e+19, 1e+20, 1e+21], "seebeck_coefficient_microvolt_per_K": {"300 K": [624, 427, 241, 112], "600 K": [756, 558, 364, 190], "900 K": [824, 626, 429, 241]}, "seebeck_coefficient_with_scattering_by_density_of_states_microvolt_per_K": {"300 K": [536, 340, 156, 47], "600 K": [659, 461, 268, 112], "900 K": [735, 537, 341, 164]}, "seebeck_coefficient_by_axis_microvolt_per_K": {"a": {"300 K": [611, 414, 227, 94], "600 K": [733, 535, 340, 169], "900 K": [804, 606, 409, 224]}, "b": {"300 K": [701, 505, 322, 182], "600 K": [844, 646, 449, 253], "900 K": [888, 689, 491, 292]}, "c": {"300 K": [652, 455, 268, 130], "600 K": [779, 581, 385, 202], "900 K": [833, 635, 437, 244]}}, "conductivity_over_relaxation_time_1e18_per_ohm_m_s": {"300 K": [0.018, 0.18, 1.7, 13], "600 K": [0.014, 0.14, 1.4, 13], "900 K": [0.012, 0.12, 1.2, 12]}, "conductivity_over_relaxation_time_by_axis_1e18_per_ohm_m_s": {"a": {"300 K": [0.04, 0.4, 3.7, 26], "600 K": [0.027, 0.27, 2.6, 22], "900 K": [0.021, 0.21, 2.1, 19]}, "b": {"300 K": [0.0027, 0.027, 0.28, 4.1], "600 K": [0.0045, 0.045, 0.46, 5.4], "900 K": [0.0057, 0.057, 0.57, 6.1]}, "c": {"300 K": [0.01, 0.1, 1.0, 10], "600 K": [0.01, 0.1, 1.0, 10], "900 K": [0.0096, 0.096, 0.96, 9.5]}}, "fermi_level_below_the_valence_band_top_eV": {"300 K": [-0.12, -0.06, 0.0, 0.1], "600 K": [-0.31, -0.19, -0.07, 0.07], "900 K": [-0.53, -0.36, -0.18, 0.02]}, "conductivity_mass_in_electron_masses": {"300 K": [1.6, 1.6, 1.7, 2.1], "600 K": [2.0, 2.0, 2.1, 2.2], "900 K": [2.3, 2.3, 2.3, 2.4]}, "seebeck_mass_in_electron_masses": {"300 K": [2.7, 2.8, 2.9, 4.1], "600 K": [3.8, 3.8, 3.9, 4.4], "900 K": [4.3, 4.3, 4.4, 4.5]}, "highest_power_factor_over_relaxation_time_1e10_W_per_m_K2_s": {"300 K": 17, "600 K": 45, "900 K": 68}, "doping_at_that_power_factor_per_cm3": {"300 K": 1e+21, "600 K": 1e+21, "900 K": 1e+21}, "seebeck_coefficient_at_that_power_factor_microvolt_per_K": {"300 K": 112, "600 K": 190, "900 K": 241}, "gap_of_these_bands_eV": 1.98}, "ground_state": {"method": "r²SCAN", "program": "dft", "energy_above_hull_meV_per_atom": 47, "magnetic_order": "none"}, "notes_on_the_results": {"notes": ["The bands have a gap of 1.98 eV, against a gap of 1.99 eV without spin–orbit coupling.", "Within 0.3 eV of their top, the valence bands have maxima at Γ (one valley), at Γ (one valley, 0.09 eV lower) and at Γ (one valley, 0.12 eV lower).", "The highest power factor is sought among the dopings of 10¹⁷ to 10²¹ per cm³ that give the coefficient the carriers' own sign, and leave the Fermi level within 0.5 eV of the gap. At 300, 600 and 900 K it is still rising at one of those limits."], "on_the_method": {"known_error": "In our only tests with gaps over 1 eV in r²SCAN, on three oxides and TiCoSb, whose gaps reach 2.2 eV, it fell short of all 14 measured coefficients, typically by a third."}}, "run_times": {"this_property": ["r²SCAN+SOC single point with band energies, 3 runs (6 atoms, 128 k-points): from 8 s (bands at 98 k-points) to 15 s (bands at 176 k-points) on 16 vCPUs (AMD EPYC), summing to 31 s.", "BoltzTraP2, band interpolation and Boltzmann transport (6 atoms, 12 bands, 327 irreducible k-points): 11 s on 4 vCPUs (Intel Xeon).", "BoltzTraP2, band interpolation and search for valleys (6 atoms, 12 bands, 327 irreducible k-points): 9 s on 4 vCPUs (Intel Xeon).", "Together these used 9.6 vCPU-minutes."]}}